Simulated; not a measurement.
{"formula": "Cs2AgInCl6", "space_group": "Fm-3m", "property": "a U for most anions' p and metals' d shells, and the gap", "method": {"name": "ACBN0, starting from the crystal as relaxed in r²SCAN+rVV10", "program": "Octopus 16.4; Quantum ESPRESSO 7.5", "run_in": "PBEsol+U by ACBN0", "as_run": ["Octopus calculated a U, less its J, for each shell below, from its own orbitals and occupations by ACBN0, self-consistently in PBEsol, without spin or spin–orbit coupling and with no atom moved."], "by_quantity": ["band gap: PBEsol with ACBN0's U's"], "in_general": "ACBN0 gives most anions' p shells and most metals' filled or filling d shells a U, from their Hartree–Fock energy, self-consistently in PBEsol without spin–orbit coupling. Its orbitals aren't orthogonalised, which can change gaps by 1 eV. A magnet starts from its ground state's order, and its orbitals' states aren't searched. On 67 crystals, four magnetic, our tests missed measured gaps by 0.5 eV on average, and by up to 2.4. Octopus calculates the U's and the bands, and Quantum ESPRESSO checks the gap with the same U's. Our own scripts read the gaps from them."}, "notes": ["Octopus calculated a U, less its J, for each shell below, from its own orbitals and occupations by ACBN0, self-consistently in PBEsol, without spin or spin–orbit coupling and with no atom moved.", "Hubbard U: Ag 4d 3.25, In 4d 15.83 and Cl 3p 4.61 eV. No other shell gets one. A state counts towards a U by its share on that shell, so the U is smaller, often by half, where the shell's band mixes with another.", "The band edges were sought on the k-mesh, and at the ground state's own edges and nearest valleys."], "values": {"band_gap_by_ACBN0_in_eV": 1.91, "mean_U_of_the_most_electronegative_anion's_p_shell_by_ACBN0_in_eV": 4.6}, "structure": {"cell": {"a": 10.423}, "sites": [["Cs", "8c", 0.25, 0.25, 0.25], ["Ag", "4a", 0, 0, 0], ["In", "4b", 0.5, 0.5, 0.5], ["Cl", "24e", 0.2576, 0, 0]], "relaxed_in": "r²SCAN+rVV10", "starting_structure": "a measured one from the Crystallography Open Database"}, "notes_on_the_results": {"notes": ["Band gap: those U's give 1.91 eV (Quantum ESPRESSO, which checks it, gives 1.92 eV). It is direct. In plain PBEsol, on the same structure, the gap is 0.85 eV."]}, "run_times": {"this_calculation": ["Octopus, PBEsol ACBN0 self-consistent DFT+U ground state with a second run without U (10 atoms, 2×2×2 k-mesh, 44×44×44 real-space grid): 9.2 min on 16 vCPUs (AMD EPYC)."]}}